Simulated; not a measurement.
{"layers_of": "ScCp", "formula": "ScC5H5", "series": "Only the coverage changes.", "abbreviations": {"Cp": "cyclopentadienyl, C5H5"}, "face": "ScSi(010)", "about": "Part of a network of reactions for the thermal atomic layer deposition of ScSi on itself. The slab was cut from the crystal at rev-vdW-DF2's lattice (a = 3.975, b = 9.870, c = 3.658 Å), and is 7.6 Å thick, with its lowest 50% of atoms held and Sc and Si outermost. In rev-vdW-DF2 it had the lowest surface energy of 26 endings of 9 low-index faces that aren't polar, each in its smallest cell, at chemical potentials midway between those of the film's equilibria with its two neighbouring solids. In rev-vdW-DF2's tests of this slab with Cl, CO and an adatom, a finer k-mesh than the energies' moved an energy of adsorption by up to 0.01 eV (0.6%), a wider cell (where the site was the same) by 0.007 eV (0.3%), and more held layers by 0.02 eV (1.1%), where the percentages are of those energies' mean size. Its low work function can bring the program's warning of density in the vacuum, but 7.5 Å more vacuum moved the energies of HN(CH₃)₂, CH₃ and Br by at most 0.001 eV (0.1% of their binding).", "method": "Plane-wave PAW DFT in our DFT code. rev-vdW-DF2 made the structures and vibrations, from starts that learned potentials proposed, and r²SCAN+rVV10, optB88-vdW and RPBE are single points on those structures. optB88-vdW is close kin to rev-vdW-DF2, so their agreement shows little. RPBE has no dispersion, so it binds large fragments too weakly, to the slab and to each other. A star marks what is adsorbed. Energies are electronic, with no zero-point energy unless they say so. PET-MAD ran with D3 dispersion. The slab is Sc32Si32, with its lowest 32 atoms held, in a cell of 1.16 nm² by 27.5 Å, with a dipole correction. Its k-mesh is 2×2 shifted for structures and 3×3 for energies, which are extrapolated from a Gaussian smearing of 0.2 eV. Each energy had a search for lower electronic states. rev-vdW-DF2's also tested for a magnet, and the other methods have spin only where it found one. Each layer is the lowest that was found with every copy whole and touching the slab, and with no atom of the slab over about 1.8 Å from its site. It has to repeat with the cell, so an order that doesn't fit is missed. Copies may not come within bonding distance, of about 1.25 single bonds, except by metal, Si or B atoms, or as bare P. Nothing here tests a layer against breaking up, or against a compound of the film. The cell holds only a few copies, and some counts can't pack evenly in it. So where the binding jumps, and by how much, depends on the cell as well as on the ligand. ", "known_errors": ["Against 9 binding energies of H, O and small molecules on Ru, Rh and Ir, derived from measurements, the mean absolute error was 0.33 eV (29% of the mean size) in rev-vdW-DF2, 0.49 (43%) in r²SCAN+rVV10, 0.33 (29%) in optB88-vdW and 0.29 (25%) in RPBE. In rev-vdW-DF2, all of them were too strong. RPBE's error is mostly that of NH₃ and two alkanes, which it binds too weakly or not at all. In rev-vdW-DF2, 7 differences between them of over 0.2 eV (0.61 on average) were 25% off, and 100% had the right sign. So rev-vdW-DF2 missed our pass mark (0.2 eV and 25%, with differences under 50% off and 85% right in sign). Trends between faces are barely tested. No measured case had a halogen, a precursor or a large ligand, or was on Mo or a compound.", "Against the 7 densest layers seen in vacuum on Ru and Rh, the mean absolute error was 0.10 of a layer (17% of the mean size) in rev-vdW-DF2, 0.14 (23%) in r²SCAN+rVV10, 0.10 (17%) in optB88-vdW and 0.08 (14%) in RPBE. Ours end where one more molecule binds by under 30 kT, partly at assumed temperatures, and Cl's and Br's were 56% and 31% too dense in rev-vdW-DF2, though slow sticking may limit the measured ones. Against 2 measured falls of binding with coverage on Ru, the mean absolute error was 0.18 eV (41% of the mean size) in rev-vdW-DF2, 0.15 (34%) in r²SCAN+rVV10, 0.18 (40%) in optB88-vdW and 0.07 (16%) in RPBE. So rev-vdW-DF2 met our pass mark (20% in the layers, and 0.2 eV and 50% in the falls). No measured case was of a large ligand, or on Mo or a compound.", "For 42 random fragments and faces, a search twice as long from another seed differed by 0.010 eV a copy on average over 216 counts (4% of their mean change with coverage), and 0.24 at worst, where no atom of the slab had moved by over 0.8 Å. Where one had, it was 0.037 eV a copy on average over 69 counts (11% of their mean change with coverage), and 0.23 at worst.", "In 54 random cases with no spin in the narrower cells, VASP's r²SCAN+rVV10 gave the changes in a copy's mean energy with coverage within 0.011 eV of this program's on average (2.4% of their mean size), and 0.05 eV at worst."], "search": "At each count the learned potential PET-MAD began 64 to 96 relaxations, of ordered and random arrangements and of changes to the lowest. Another learned potential also ranked the lowest, with short anneals. DFT relaxed up to 5 of each count, and a lower one may exist.", "reaction": "Sc(solid) + 5 CH4(g) → Sc(Cp)* + 7.5 H2(g)", "how_to_read": "A further copy's energy is the mean for those added since the row before. Structures have z from the clean slab's highest atom, and leave out H. Distances between copies leave out H.", "clean_face_in_rev-vdW-DF2": {"sides_Å": [[10.8, 0.0], [-0.9, 10.77]], "repeats_of_its_smallest_cell": 8, "work_function_eV": 2.93, "highest_atoms_Å": "Si 6.81 7.40 -2.08; Si 1.41 7.40 -2.08; Si 4.34 4.71 -2.08; Si 7.26 2.02 -2.08; Si 9.74 4.71 -2.08; Si 1.86 2.02 -2.08; Si 3.89 10.10 -2.08; Si 9.29 10.10 -2.08; Si 5.58 6.06 -0.42; Si 0.17 6.06 -0.42; Si 3.10 3.37 -0.42; Si 6.02 0.67 -0.42; Si 8.50 3.37 -0.42; Si 0.62 0.67 -0.42; Si 2.65 8.75 -0.42; Si 8.05 8.75 -0.42; Sc 8.28 6.06 0.00; Sc 2.87 6.06 0.00; Sc 5.80 3.37 0.00; Sc 8.72 0.67 0.00; Sc 0.40 3.37 0.00; Sc 3.32 0.67 0.00; Sc 5.35 8.75 0.00; Sc -0.05 8.75 0.00"}, "layers": [{"copies": 1, "per_nm²": 0.9, "each_further_copy_eV": {"rev-vdW-DF2": 4.53, "r²SCAN+rVV10": 5.07, "optB88-vdW": 4.44, "RPBE": 5.86, "range": "1.42 eV, 29% of their mean size (0.63 eV without RPBE)", "signs": "agree"}, "in_rev-vdW-DF2": {"copies_by_their_bonds": {"C to 1 Sc (×2); H to 1 Sc (×2); Sc to 4 Sc and 1 Si": 1}, "bonds_to_the_slab_Å": {"C–Sc": "2.71 to 2.73", "H–Sc": "2.28 to 2.29", "Sc–Sc": "3.30 to 3.42", "Sc–Si": "2.60"}, "mean_bader_charge_e": 0.05, "work_function_eV": 3.02, "moment_of_the_cell_μB": 0.01, "largest_move_of_a_slab_atom_Å": 0.08, "structure_Å": "Sc 10.45 11.52 2.10; C 12.34 11.36 3.67; C 11.21 10.85 4.36; C 10.77 9.67 3.69; C 11.63 9.45 2.57; C 12.61 10.51 2.56"}}, {"copies": 2, "per_nm²": 1.7, "each_further_copy_eV": {"rev-vdW-DF2": 3.55, "r²SCAN+rVV10": 4.3, "optB88-vdW": 3.45, "RPBE": 4.97, "range": "1.52 eV, 37% of their mean size (0.85 eV without RPBE)", "signs": "agree"}, "mean_of_all_copies_eV": {"rev-vdW-DF2": 4.04, "r²SCAN+rVV10": 4.69, "optB88-vdW": 3.95, "RPBE": 5.42}, "in_rev-vdW-DF2": {"copies_by_their_bonds": {"C to 1 Sc (×2); Sc to 4 Sc and 1 Si": 2}, "bonds_to_the_slab_Å": {"C–Sc": "2.76 to 2.77", "Sc–Sc": "3.25 to 3.47", "Sc–Si": "2.61"}, "to_the_nearest_other_copy_Å": "3.57", "contacts_of_bonding_length_between_copies": {"Sc–Sc": 1}, "work_function_eV": 3.03, "largest_move_of_a_slab_atom_Å": 0.09, "structure_Å": "Sc 2.80 8.62 2.09; C 2.08 9.29 4.37; C 0.93 8.78 3.71; C 0.62 9.64 2.62; C 1.60 10.71 2.61; C 2.49 10.47 3.71; Sc 5.42 6.19 2.09; C 7.29 6.02 3.72; C 6.14 5.51 4.37; C 5.73 4.33 3.70; C 6.62 4.10 2.61; C 7.60 5.16 2.62"}}, {"copies": 3, "per_nm²": 2.6, "each_further_copy_eV": {"rev-vdW-DF2": 3.71, "r²SCAN+rVV10": 4.22, "optB88-vdW": 3.57, "RPBE": 5.39, "range": "1.82 eV, 43% of their mean size (0.65 eV without RPBE)", "signs": "agree"}, "mean_of_all_copies_eV": {"rev-vdW-DF2": 3.93, "r²SCAN+rVV10": 4.53, "optB88-vdW": 3.82, "RPBE": 5.41}, "in_rev-vdW-DF2": {"copies_by_their_bonds": {"C to 1 Sc; H to 1 Sc; Sc to 4 Sc and 1 Si": 2, "C to 1 Sc; H to 1 Sc; Sc to 3 Sc and 1 Si": 1}, "bonds_to_the_slab_Å": {"C–Sc": "2.68 to 2.79", "H–Sc": "2.22 to 2.28", "Sc–Sc": "3.10 to 3.71", "Sc–Si": "2.62 to 2.72"}, "to_the_nearest_other_copy_Å": "2.89 to 3.34", "contacts_of_bonding_length_between_copies": {"Sc–Sc": 2}, "work_function_eV": 3.02, "moment_of_the_cell_μB": 0.91, "largest_move_of_a_slab_atom_Å": 0.14, "structure_Å": "Sc 2.72 8.43 2.07; C 1.90 8.87 4.39; C 2.29 10.10 3.84; C 1.42 10.41 2.75; C 0.47 9.34 2.64; C 0.77 8.38 3.67; Sc 5.14 6.09 2.09; C 5.88 5.52 4.41; C 6.94 6.19 3.75; C 7.38 5.37 2.67; C 6.58 4.17 2.67; C 5.66 4.28 3.76; Sc 0.79 5.86 2.26; C -0.32 4.77 4.22; C 1.08 4.85 4.51; C 1.77 4.02 3.60; C 0.80 3.41 2.74; C -0.49 3.85 3.15"}}, {"copies": 4, "per_nm²": 3.4, "each_further_copy_eV": {"rev-vdW-DF2": 3.38, "r²SCAN+rVV10": 4.13, "optB88-vdW": 3.32, "RPBE": 5.57, "range": "2.25 eV, 55% of their mean size (0.81 eV without RPBE)", "signs": "agree"}, "mean_of_all_copies_eV": {"rev-vdW-DF2": 3.79, "r²SCAN+rVV10": 4.43, "optB88-vdW": 3.7, "RPBE": 5.45}, "in_rev-vdW-DF2": {"copies_by_their_bonds": {"C to 1 Sc; H to 1 Sc; Sc to 3 Sc and 1 Si": 2, "C to 1 Sc; Sc to 3 Sc and 1 Si": 1, "C to 1 Sc; Sc to 2 Sc and 1 Si": 1}, "bonds_to_the_slab_Å": {"C–Sc": "2.59 to 2.75", "H–Sc": "2.19", "Sc–Sc": "3.12 to 3.71", "Sc–Si": "2.69"}, "to_the_nearest_other_copy_Å": "2.64", "contacts_of_bonding_length_between_copies": {"C–Sc": 4, "Sc–Sc": 4}, "work_function_eV": 2.85, "largest_move_of_a_slab_atom_Å": 0.15, "structure_Å": "Sc 7.68 9.06 2.20; C 7.35 10.45 4.26; C 7.45 11.35 3.14; C 8.78 11.24 2.63; C 9.48 10.28 3.40; C 8.60 9.80 4.40; Sc 3.02 8.43 2.20; C 1.23 7.24 3.42; C 2.14 7.70 4.41; C 3.37 7.03 4.24; C 3.24 6.14 3.12; C 1.90 6.27 2.63; Sc 5.91 0.23 2.19; C 4.76 0.42 4.44; C 3.76 0.08 3.48; C 3.64 1.18 2.56; C 4.61 2.17 2.94; C 5.29 1.68 4.10; Sc 5.68 6.50 2.19; C 6.83 6.31 4.44; C 6.31 5.04 4.10; C 6.99 4.56 2.94; C 7.95 5.55 2.56; C 7.83 6.64 3.49"}}, {"copies": 5, "per_nm²": 4.3, "each_further_copy_eV": {"rev-vdW-DF2": 3.97, "r²SCAN+rVV10": 4.6, "optB88-vdW": 3.87, "RPBE": 6.53, "range": "2.66 eV, 56% of their mean size (0.73 eV without RPBE)", "signs": "agree"}, "mean_of_all_copies_eV": {"rev-vdW-DF2": 3.83, "r²SCAN+rVV10": 4.47, "optB88-vdW": 3.73, "RPBE": 5.66}, "in_rev-vdW-DF2": {"copies_by_their_bonds": {"C to 1 Sc; H to 1 Sc; Sc to 4 Sc and 1 Si": 3, "C to 1 Sc; H to 1 Sc; Sc to 2 Sc and 1 Si": 1, "C to 1 Sc; Sc to 3 Sc and 1 Si": 1}, "bonds_to_the_slab_Å": {"C–Sc": "2.39 to 2.72", "H–Sc": "2.05 to 2.23", "Sc–Sc": "3.13 to 3.71", "Sc–Si": "2.67 to 2.83"}, "to_the_nearest_other_copy_Å": "2.29 to 2.66", "contacts_of_bonding_length_between_copies": {"H–Sc": 4, "C–Sc": 6, "Sc–Sc": 4}, "work_function_eV": 2.91, "largest_move_of_a_slab_atom_Å": 0.19, "structure_Å": "Sc 7.45 9.05 2.27; C 7.53 10.32 4.55; C 7.15 11.08 3.38; C 8.30 11.05 2.42; C 9.36 10.22 3.12; C 8.78 9.76 4.37; Sc 2.99 8.59 2.19; C 1.05 7.33 3.00; C 1.53 8.00 4.16; C 2.82 7.50 4.48; C 3.15 6.50 3.52; C 2.06 6.40 2.60; Sc 0.74 1.21 2.41; C 1.64 3.32 3.27; C 0.32 3.57 2.78; C -0.59 2.91 3.67; C 0.17 2.21 4.64; C 1.54 2.46 4.39; Sc 5.89 0.29 2.20; C 4.56 0.55 4.38; C 3.73 0.17 3.26; C 3.78 1.26 2.29; C 4.71 2.25 2.81; C 5.13 1.80 4.11; Sc 5.61 6.45 2.18; C 6.79 6.39 4.41; C 6.29 5.09 4.15; C 6.98 4.56 3.03; C 7.92 5.54 2.59; C 7.78 6.68 3.44"}}, {"copies": 6, "per_nm²": 5.2, "each_further_copy_eV": {"rev-vdW-DF2": 6.02, "r²SCAN+rVV10": 6.58, "optB88-vdW": 5.98, "RPBE": 9.01, "range": "3.03 eV, 44% of their mean size (0.60 eV without RPBE)", "signs": "agree"}, "mean_of_all_copies_eV": {"rev-vdW-DF2": 4.19, "r²SCAN+rVV10": 4.82, "optB88-vdW": 4.11, "RPBE": 6.22}, "in_rev-vdW-DF2": {"copies_by_their_bonds": {"C to 1 Sc; H to 1 Sc; Sc to 3 Sc and 1 Si": 2, "H to 1 Sc; Sc to 1 Sc and 1 Si": 1, "C to 1 Sc; H to 1 Sc; Sc to 1 Sc and 1 Si": 1, "C to 1 Sc; H to 1 Sc; Sc to 2 Sc and 1 Si": 1, "Sc to 2 Sc and 1 Si": 1}, "bonds_to_the_slab_Å": {"C–Sc": "2.46 to 2.76", "H–Sc": "1.93 to 2.24", "Sc–Sc": "2.91 to 3.66", "Sc–Si": "2.78 to 3.27"}, "to_the_nearest_other_copy_Å": "2.22 to 2.34", "contacts_of_bonding_length_between_copies": {"C–Sc": 23, "H–Sc": 7, "Sc–Sc": 4}, "mean_bader_charge_e": -0.01, "work_function_eV": 2.85, "largest_move_of_a_slab_atom_Å": 0.16, "structure_Å": "Sc 6.20 0.22 2.87; C 4.18 0.66 4.19; C 3.84 0.05 2.94; C 4.32 -1.30 2.95; C 4.98 -1.49 4.20; C 4.87 -0.31 4.96; Sc 5.56 5.72 2.69; C 4.11 5.38 4.71; C 3.27 5.97 3.74; C 3.20 5.09 2.62; C 3.96 3.92 2.93; C 4.54 4.11 4.21; Sc -1.73 3.30 2.24; C -0.37 3.66 4.49; C 0.19 2.44 4.78; C 1.00 1.96 3.70; C 0.76 2.92 2.57; C 0.13 4.15 3.18; Sc -2.01 8.62 2.49; C -0.65 9.70 4.31; C -1.03 8.45 4.81; C -0.45 7.43 4.00; C 0.29 8.08 2.89; C 0.11 9.53 3.10; Sc 10.62 0.72 2.30; C 8.06 0.02 4.40; C 7.51 1.29 4.58; C 7.57 2.04 3.35; C 8.26 1.14 2.33; C 8.52 -0.19 3.02; Sc 10.04 6.02 2.21; C 7.41 5.32 4.28; C 6.93 6.60 4.54; C 7.05 7.43 3.38; C 7.71 6.58 2.30; C 7.89 5.19 2.89"}}], "denser_layers": "With 7 copies PET-MAD's relaxations left no such layer: a copy broke up (15 starts); two copies came within bonding distance (10 starts); a copy rose out of contact with the slab (7 starts). DFT didn't try that count. So the last row is where the search ended, and a real layer may saturate before or after it.", "unevenness": "In rev-vdW-DF2 these counts lie above patches of a thinner and a denser layer: 2 (0.49 eV a cell), 3 (0.41 eV a cell). Either the copies gather into islands, or the cell or the search missed a lower arrangement.", "lower_structures": ["In rev-vdW-DF2, with 6 in the cell, a start in which a copy broke up ended 0.40 eV a cell lower, so that layer is at best metastable."], "whether_the_methods_agree_on_further_copies": {"margin_eV": 0.05, "on_each_member's_sign": {"agree": 6, "disagree": 0}, "on_each_pair's_order": {"agree": 11, "disagree": 4}}, "run_times": ["a search for a fragment's layers with the learned potential PET-MAD (152 atoms): 3,247 s on 16 vCPUs (AMD EPYC).", "anneals by molecular dynamics, and relaxations with a learned potential, and not DFT, 6 runs (75 to 130 atoms): 99 to 147 s each on one shared H100.", "relaxations with a learned potential, and not DFT, 6 runs (75 to 130 atoms): 1 to 3 s each on one shared H100.", "rev-vdW-DF2 relaxation of a slab in our DFT code, 27 runs (64 to 130 atoms): 66 to 1,420 s each on 16 vCPUs (AMD EPYC, Intel Xeon).", "rev-vdW-DF2 single point on a slab in our DFT code, with a search for lower electronic states, 8 runs (64 to 130 atoms): 44 to 1,655 s each on 16 vCPUs (AMD EPYC, Intel Xeon).", "r²SCAN+rVV10 single point on a slab in our DFT code, with a search for lower electronic states, 7 runs (64 to 130 atoms): 180 to 1,431 s each on 16 vCPUs (AMD EPYC, Intel Xeon).", "optB88-vdW single point on a slab in our DFT code, with a search for lower electronic states, 7 runs (64 to 130 atoms): 52 to 581 s each on 16 vCPUs (AMD EPYC, Intel Xeon).", "RPBE single point on a slab in our DFT code, with a search for lower electronic states, 7 runs (64 to 130 atoms): 38 to 1,109 s each on 16 vCPUs (AMD EPYC, Intel Xeon)."]}